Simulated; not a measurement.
{"formula": "BaPbO3", "space_group": "Pm-3m", "property": "band gap", "method": {"name": "HSE06, without phonons or spin–orbit coupling, but for the values that name the coupling", "program": "dft", "known_error": "In our tests HSE06 closed several narrow gaps, of up to 0.3 eV, and an optical one of 0.75 eV. A zero can also be false where the real crystal has a lower symmetry."}, "notes": ["The calculation keeps the crystal's symmetry, so it could miss a gap that needs orbitals or charges to order, or atoms to pair."], "structure": {"cell": {"a": 4.292}, "sites": [["Ba", "1a", 0, 0, 0], ["Pb", "1b", 0.5, 0.5, 0.5], ["O", "3c", 0, 0.5, 0.5]], "relaxed_in": "r²SCAN", "starting_structure": "a calculated one from the Materials Project"}, "values": {"band_gap_eV": 0.0, "band_gap_with_spin_orbit_eV": 0.0}, "ground_state": {"method": "r²SCAN", "program": "dft", "energy_above_hull_meV_per_atom": 19, "band_gap_eV": 0.0, "band_gap_with_spin_orbit_eV": 0.0, "magnetic_order": "none"}, "notes_on_the_results": {"notes": ["When HSE06 is made self-consistent with spin–orbit coupling, there is still no gap.", "The remaining notes are on the crystal's structure and ground state.", "The crystal lies 19 meV per atom above another structure of this formula, a measured one (COD 1528128) in space group Imma."]}, "run_times": {"this_property": ["HSE06 single point (5 atoms, 256 k-points): 12 s on 16 vCPUs (AMD EPYC).", "r²SCAN+SOC single point with band energies (5 atoms, 500 k-points, with a search for the band edges over many further k-points): 8 s on 16 vCPUs (AMD EPYC).", "HSE06+SOC single point with band energies (5 atoms, 256 k-points, bands at 1 k-point): 76 s on 16 vCPUs (AMD EPYC).", "Together these used 26 vCPU-minutes."]}}